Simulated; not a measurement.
{"formula": "V2CP", "space_group": "P6_3/mmc", "property": "vacancy", "of": {"defect": "V vacancy", "charge": 0}, "method": {"name": "r²SCAN supercell, relaxed in a fixed cell", "program": "dft", "known_error": "In 25 pure metals the vacancy's energy was 0.3 eV from the measured one on average and up to 1.1 eV off; no alloy or metallic compound was checked, and of magnetic compounds only two oxides, whose O vacancies were 0.3 and 0.9 eV too high."}, "notes": ["It is in a supercell of 96 atoms that repeats every 10.6 Å.", "In the compound the chemical potential of V is at most its element's, and wherever it is lower, the vacancy costs less by as much."], "structure": {"cell": {"a": 3.067, "c": 10.817}, "sites": [["V", "4f", "1/3", "2/3", 0.5984], ["C", "2a", 0, 0, 0], ["P", "2c", "1/3", "2/3", 0.25]], "relaxed_in": "r²SCAN", "starting_structure": "a calculated one from the Materials Project"}, "values": {"formation_energy_with_its_atom_put_in_its_element_eV": 3.68, "the_same_with_no_atom_moved_eV": 3.92, "element_as": "bcc V (space group Im-3m)", "change_of_net_moment_muB": 0.0}, "ground_state": {"method": "r²SCAN", "program": "dft", "energy_above_hull_meV_per_atom": 0, "magnetic_order": "none"}, "notes_on_the_results": {"notes": ["Relaxing moves the nearest atoms: 3 C by 0.01 Å outwards; 3 P by 0.06 Å inwards.", "A learned potential (PET-OMat) gave DFT its first guess, and found no other low minimum by pushing the atoms around this vacancy."]}, "run_times": {"this_property": ["The learned potential PET-OMat, relaxations of a supercell with a vacancy (95 atoms, 1 defect position): 43 s on 16 vCPUs (Intel Xeon).", "r²SCAN relaxation in a fixed cell, 2 runs (3×3×3 k-mesh): 74 s (96 atoms, 5 steps) and 76 s (95 atoms, 4 steps) on 16 vCPUs (AMD EPYC).", "r²SCAN single point, 4 runs (95 atoms): from 48 s (3×3×3 k-mesh) to 2.6 min (6×6×6 k-mesh) on 16 vCPUs (AMD EPYC), summing to 6.3 min.", "r²SCAN single point, 2 runs (8 atoms): 6 s (324 k-points) and 16 s (2,592 k-points) on 4 vCPUs (AMD EPYC).", "Together these used 2.6 vCPU-hours.", "Its runs, timed or not, include those on the perfect crystal, but not any shared ones behind its element's energy."]}}